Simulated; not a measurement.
{"material": "amorphous SiO₂/largely crystalline HfO₂ with an oxide layer of 50% La and 50% Nb", "family": "dipole layers between amorphous silica and largely crystalline hafnia", "design": {"dopant": "La", "codopant": "Nb", "share": 50}, "added_cations_1e14_per_cm2": {"La": 3.63, "Nb": 3.63}, "method": "Learned potentials made this structure. NEP89 quenched the two films, and PET-MAD relaxed them, and then, with every mass set to 25 u, melted the middle of the stack at 5000 K, held it at 3200 K for 4.5 ps, cooled it to 1400 K in 9 ps and then to 100 K, and relaxed it. r²SCAN at 500 eV (PAW, Γ point, dipole correction) then relaxed it for up to 12 steps, towards 0.12 eV/Å. Atoms tagged 0 stayed where the potentials put them, and those tagged 2 moved as one body. The undoped stacks' and crystalline oxides' values were calculated beforehand in the DFT code, with the same PAW files. A threshold shift is the vacuum step of a blank, which is the same stack with a layer of HfO₂, less this stack's.", "check_against_measurements": "This method missed its check: for six elements, differences between mean shifts were 0.32 V off, where 0.25 was allowed and predicting no change gives 0.44. That supports a large change's direction, and not its size. The other quantities are unchecked. No measured shift was compared for Nb.", "limits": "There is no silicon channel, gate metal or fixed charge, and the layer was put at the interface by hand. The potentials have no explicit long-range electrostatics. PET-MAD's energies favour large dipoles more than r²SCAN's do, so it probably exaggerates differences between layers. The slab's free faces can set its gap. The melt's height is fixed by an assumed volume for each oxide, which the added thickness mostly repeats.", "note": "This is one small glass. Its step scatters from glass to glass by 0.6 to 1.2 V, depending on the layer, so only the mean of many is a prediction. A state's shares are as the DFT code divides it among the atoms, and another division would give other shares.", "zero_of_the_shifts": "The blank only adds HfO₂ to HfO₂, which should shift nothing, yet its vacuum step lies 0.26 ± 0.05 V from that of the stack with no layer, for an unknown cause. So the zero of these shifts is unsure by about that much, and those from the blank were mostly more negative than the measured ones.", "threshold_shift_of_all_cells_V": {"mean": -0.347, "standard_error": 0.067, "cells": 127, "mean_from_the_stack_with_no_layer": -0.077}, "r2SCAN": {"vacuum_step_hafnia_less_silica_eV": -1.154, "slab_gap_eV": 3.45, "highest_filled_state_shares": {"Si": 0.01, "O": 0.95, "Hf": 0.01, "La": 0.01, "Nb": 0.01}, "lowest_empty_state_shares": {"Si": 0.01, "O": 0.34, "Hf": 0.02, "La": 0.03, "Nb": 0.6}, "threshold_shift_V": 0.303, "largest_force_left_eV_per_angstrom": 0.115, "dopants": {"La": {"effective_coordination_number": 5.16, "oxygen_bond_angstrom": 2.404, "share_of_its_oxygens_on_Si": 0.32, "share_of_its_oxygens_on_Hf": 0.53}, "Nb": {"effective_coordination_number": 5.19, "oxygen_bond_angstrom": 1.956, "share_of_its_oxygens_on_Si": 0.39, "share_of_its_oxygens_on_Hf": 0.33}}, "Si_O_Si_bridges": 42, "oxygens_on_one_Si": 12, "O_O_bonds": 0}, "structure_from_the_learned_potentials": {"cell_angstrom": [10.5, 10.5, 30.0], "elements": "Si O Si O O O O O O Si O O O O Si Si O Si O Si O O O O Si O Si Si O O Si O O Si Si Si O O O Si O Si O O O Si Si Si Si O O O O O O O O O O O Si Si O O Si O O Si O O O O O O O Hf Hf O O Hf O O O Hf O O Hf O Hf O O Hf O Hf O O Hf Hf O O Hf O O Hf O O O O Hf Hf Hf O O O O O Hf O Hf O O O O O O O O Hf Hf O O O Hf Hf Hf O O O O O O Hf Hf O O O La O La O Nb O O O La Nb O O O O O La O Nb Nb O O O", "tags": "000101000011010100011110011110011111011001010010000110010001110111100011112121111121212121212111112212112121222211122122222112111221221212221222111111111111111111111111", "positions_angstrom": [[9.522, 5.212, 6.586], [1.116, 10.161, 7.796], [8.882, 2.516, 6.579], [0.34, 9.36, 15.198], [2.77, 6.05, 5.753], [7.187, 1.447, 13.113], [8.828, 3.955, 5.802], [6.67, 3.954, 9.152], [2.35, 8.626, 5.871], [1.227, 9.735, 6.206], [3.513, 6.37, 14.982], [4.82, 10.358, 17.092], [7.623, 1.512, 6.312], [4.282, 8.508, 10.006], [9.323, 7.994, 6.525], [3.211, 4.554, 9.354], [2.025, 3.406, 5.491], [4.542, 7.228, 9.036], [2.175, 1.933, 7.541], [2.939, 9.369, 10.379], [8.192, 0.741, 10.772], [0.121, 1.102, 9.437], [1.906, 0.864, 14.546], [5.944, 7.46, 8.218], [6.15, 8.318, 6.838], [3.23, 9.692, 11.946], [0.226, 5.089, 10.594], [0.087, 8.069, 9.517], [2.817, 0.37, 9.682], [8.635, 5.38, 7.953], [1.447, 2.0, 6.084], [4.586, 10.069, 14.239], [5.923, 2.041, 11.019], [4.772, 6.447, 13.925], [8.575, 1.763, 13.976], [0.352, 0.371, 14.778], [1.71, 0.561, 5.363], [4.138, 3.25, 9.685], [6.11, 6.857, 14.795], [3.375, 7.465, 6.321], [9.518, 6.581, 5.743], [6.834, 0.829, 11.641], [7.717, 8.217, 6.418], [4.186, 5.821, 9.75], [3.365, 7.484, 7.947], [2.111, 4.739, 6.467], [3.253, 7.068, 16.436], [8.258, 4.146, 8.928], [6.875, 0.624, 7.478], [3.033, 4.495, 7.762], [9.944, 7.774, 8.031], [5.915, 10.014, 11.932], [9.642, 0.571, 13.695], [5.924, 9.937, 6.93], [8.842, 2.826, 8.177], [9.626, 9.232, 10.096], [4.935, 7.755, 5.866], [0.576, 4.932, 6.965], [10.242, 9.147, 5.837], [1.612, 8.542, 9.944], [9.19, 0.206, 9.582], [5.659, 2.699, 9.55], [5.98, 1.523, 8.47], [10.481, 6.634, 10.226], [4.614, 9.361, 12.764], [9.332, 4.305, 10.177], [7.902, 1.86, 15.471], [1.67, 0.915, 8.694], [10.326, 1.927, 6.207], [8.086, 10.448, 8.323], [1.702, 4.572, 9.996], [4.665, 7.736, 12.908], [2.062, 0.548, 17.156], [10.481, 9.275, 18.84], [1.467, 4.681, 24.632], [1.694, 10.375, 19.214], [8.472, 6.126, 23.102], [9.596, 1.428, 18.686], [8.485, 8.742, 20.415], [10.361, 7.787, 20.449], [10.493, 4.073, 19.708], [1.373, 1.383, 20.742], [6.715, 2.29, 22.626], [10.01, 2.336, 20.51], [1.46, 2.237, 24.569], [3.786, 2.033, 15.624], [3.216, 3.533, 24.208], [1.554, 6.497, 20.838], [6.717, 3.54, 24.213], [6.726, 0.957, 18.981], [4.97, 9.932, 24.629], [3.469, 2.583, 20.531], [10.214, 7.533, 22.611], [3.248, 7.745, 20.594], [8.474, 0.993, 20.981], [1.516, 9.052, 20.821], [8.404, 10.151, 18.955], [4.984, 10.295, 19.296], [6.72, 10.26, 22.815], [8.473, 9.938, 24.626], [6.802, 2.306, 20.49], [3.22, 5.004, 22.817], [8.317, 3.597, 20.825], [6.639, 7.584, 20.449], [10.217, 10.259, 22.805], [5.245, 3.48, 20.039], [3.215, 2.283, 22.621], [8.096, 6.878, 16.474], [4.97, 0.874, 23.106], [10.22, 8.787, 24.195], [1.468, 0.871, 23.094], [10.209, 2.287, 22.615], [3.395, 1.182, 19.168], [2.854, 3.96, 17.077], [8.527, 6.358, 21.031], [8.468, 2.245, 24.578], [4.97, 6.122, 23.105], [6.204, 4.308, 15.822], [3.222, 8.785, 24.199], [6.73, 7.538, 22.62], [3.224, 7.531, 22.616], [3.222, 10.256, 22.808], [4.964, 4.684, 24.637], [3.22, 9.066, 18.973], [2.766, 4.204, 19.676], [1.47, 7.49, 24.564], [5.067, 1.127, 21.027], [1.414, 4.87, 18.426], [8.62, 5.105, 19.448], [8.48, 7.494, 24.577], [6.719, 5.011, 22.823], [4.854, 6.43, 20.908], [8.468, 0.878, 23.1], [1.469, 6.118, 23.098], [9.052, 2.633, 16.979], [4.963, 2.24, 24.582], [6.498, 8.899, 18.814], [4.975, 7.491, 24.575], [8.469, 4.688, 24.633], [10.219, 5.005, 22.812], [6.875, 6.114, 19.051], [6.725, 8.788, 24.205], [10.216, 3.534, 24.204], [1.471, 9.932, 24.619], [4.992, 8.939, 20.808], [10.14, 6.429, 18.823], [5.318, 2.948, 14.201], [4.936, 4.974, 13.301], [5.199, 4.727, 18.052], [9.066, 4.356, 15.836], [7.604, 5.538, 15.301], [0.408, 4.999, 12.192], [8.405, 9.564, 17.088], [8.412, 5.637, 13.656], [6.415, 8.613, 16.465], [10.263, 4.795, 13.956], [2.969, 8.636, 16.051], [0.259, 6.248, 14.883], [0.014, 1.554, 15.893], [1.329, 3.676, 14.638], [7.77, 3.624, 18.242], [10.297, 7.871, 16.665], [1.975, 6.565, 17.33], [1.865, 2.642, 16.035], [3.384, 10.49, 15.881], [0.494, 3.434, 17.326], [9.231, 3.124, 13.494], [4.601, 6.911, 17.329]]}, "structure_after_r2SCAN": {"cell_angstrom": [10.5, 10.5, 30.0], "elements": "Si O Si O O O O O O Si O O O O Si Si O Si O Si O O O O Si O Si Si O O Si O O Si Si Si O O O Si O Si O O O Si Si Si Si O O O O O O O O O O O Si Si O O Si O O Si O O O O O O O Hf Hf O O Hf O O O Hf O O Hf O Hf O O Hf O Hf O O Hf Hf O O Hf O O Hf O O O O Hf Hf Hf O O O O O Hf O Hf O O O O O O O O Hf Hf O O O Hf Hf Hf O O O O O O Hf Hf O O O La O La O Nb O O O La Nb O O O O O La O Nb Nb O O O", "tags": "000101000011010100011110011110011111011001010010000110010001110111100011112121111121212121212111112212112121222211122122222112111221221212221222111111111111111111111111", "positions_angstrom": [[9.522, 5.212, 6.586], [1.116, 10.161, 7.796], [8.882, 2.516, 6.579], [0.54, 9.425, 14.967], [2.77, 6.05, 5.753], [7.322, 1.489, 13.11], [8.828, 3.955, 5.802], [6.67, 3.954, 9.152], [2.35, 8.626, 5.871], [1.227, 9.735, 6.206], [3.879, 6.603, 15.022], [5.18, 10.519, 16.989], [7.623, 1.512, 6.312], [4.292, 8.518, 9.991], [9.323, 7.994, 6.525], [3.214, 4.548, 9.351], [2.025, 3.406, 5.491], [4.542, 7.228, 9.036], [2.175, 1.933, 7.541], [2.961, 9.384, 10.389], [8.253, 0.814, 10.749], [0.136, 1.121, 9.417], [2.113, 0.968, 14.528], [5.944, 7.46, 8.218], [6.15, 8.318, 6.838], [3.309, 9.721, 11.945], [0.242, 5.099, 10.573], [0.102, 8.084, 9.514], [2.826, 0.375, 9.674], [8.635, 5.38, 7.953], [1.447, 2.0, 6.084], [4.749, 10.103, 14.196], [5.987, 2.108, 11.027], [5.105, 6.633, 13.936], [8.729, 1.884, 13.923], [0.552, 0.468, 14.703], [1.71, 0.561, 5.363], [4.142, 3.24, 9.67], [6.451, 7.123, 14.754], [3.375, 7.465, 6.321], [9.518, 6.581, 5.743], [6.914, 0.91, 11.636], [7.717, 8.217, 6.418], [4.186, 5.82, 9.744], [3.365, 7.484, 7.947], [2.111, 4.739, 6.467], [3.662, 7.316, 16.471], [8.258, 4.146, 8.928], [6.875, 0.624, 7.478], [3.033, 4.495, 7.762], [9.944, 7.774, 8.031], [6.001, 10.092, 11.876], [9.839, 0.744, 13.628], [5.924, 9.937, 6.93], [8.842, 2.826, 8.177], [9.643, 9.253, 10.083], [4.935, 7.755, 5.866], [0.576, 4.932, 6.965], [10.242, 9.147, 5.837], [1.625, 8.561, 9.965], [9.209, 0.224, 9.565], [5.668, 2.706, 9.548], [5.98, 1.523, 8.47], [10.5, 6.639, 10.189], [4.73, 9.423, 12.71], [9.343, 4.314, 10.17], [8.081, 1.992, 15.436], [1.67, 0.915, 8.694], [10.326, 1.927, 6.207], [8.086, 10.448, 8.323], [1.705, 4.555, 9.972], [4.882, 7.814, 12.827], [2.366, 0.76, 17.13], [10.964, 9.404, 18.785], [1.972, 4.839, 24.555], [2.162, 10.547, 19.164], [8.977, 6.284, 23.025], [10.058, 1.585, 18.648], [8.974, 8.89, 20.362], [10.856, 7.923, 20.372], [11.011, 4.211, 19.686], [1.875, 1.538, 20.687], [7.22, 2.448, 22.549], [10.502, 2.482, 20.453], [1.966, 2.395, 24.493], [4.039, 2.126, 15.499], [3.721, 3.691, 24.132], [2.053, 6.649, 20.771], [7.222, 3.698, 24.136], [7.21, 1.117, 18.865], [5.475, 10.089, 24.552], [3.966, 2.738, 20.455], [10.719, 7.691, 22.534], [3.723, 7.918, 20.523], [8.947, 1.143, 20.905], [1.994, 9.209, 20.773], [8.896, 10.306, 18.905], [5.466, 10.463, 19.23], [7.225, 10.418, 22.739], [8.978, 10.096, 24.55], [7.319, 2.496, 20.365], [3.725, 5.162, 22.74], [8.847, 3.752, 20.825], [7.14, 7.776, 20.37], [10.722, 10.417, 22.728], [5.727, 3.668, 20.067], [3.72, 2.441, 22.544], [8.497, 7.128, 16.441], [5.475, 1.032, 23.03], [10.725, 8.944, 24.118], [1.973, 1.029, 23.017], [10.714, 2.445, 22.538], [3.886, 1.358, 19.083], [3.105, 4.037, 16.905], [9.053, 6.513, 20.962], [8.973, 2.403, 24.501], [5.475, 6.28, 23.028], [6.485, 4.592, 15.939], [3.727, 8.943, 24.122], [7.235, 7.696, 22.543], [3.729, 7.689, 22.539], [3.727, 10.414, 22.731], [5.469, 4.841, 24.56], [3.695, 9.264, 18.935], [3.296, 4.331, 19.486], [1.975, 7.648, 24.487], [5.576, 1.285, 20.93], [1.835, 4.958, 18.303], [9.116, 5.239, 19.427], [8.985, 7.652, 24.5], [7.224, 5.168, 22.746], [5.334, 6.585, 20.78], [8.973, 1.036, 23.023], [1.974, 6.275, 23.021], [9.314, 2.736, 16.948], [5.468, 2.398, 24.506], [6.998, 9.08, 18.729], [5.48, 7.648, 24.498], [8.974, 4.846, 24.557], [10.724, 5.162, 22.736], [7.39, 6.282, 19.011], [7.23, 8.946, 24.128], [10.721, 3.692, 24.128], [1.976, 10.089, 24.542], [5.49, 9.101, 20.738], [10.604, 6.547, 18.744], [5.668, 3.17, 14.3], [5.3, 5.155, 13.347], [5.57, 5.053, 18.191], [9.286, 4.462, 15.823], [7.9, 5.777, 15.337], [0.493, 5.069, 12.159], [8.904, 9.807, 17.014], [8.639, 5.805, 13.673], [6.905, 8.938, 16.335], [10.459, 4.867, 13.954], [3.14, 8.824, 16.12], [0.529, 6.29, 14.89], [0.207, 1.599, 15.872], [1.472, 3.689, 14.517], [8.139, 3.697, 18.349], [10.769, 8.024, 16.597], [2.455, 6.694, 17.378], [2.071, 2.718, 15.957], [3.697, 10.658, 15.837], [0.737, 3.582, 17.23], [9.269, 3.285, 13.431], [5.042, 7.24, 17.315]]}, "run_times": ["melt and quench of 2 cells with the learned potential PET-MAD, 64 runs (168 atoms): 2,417 to 5,120 s each on 4 vCPUs (AMD EPYC, Intel Xeon).", "r²SCAN relaxation, 127 runs (168 atoms): 125 to 1,059 s each on 16 vCPUs (AMD EPYC, Intel Xeon).", "HSE06 single point, 4 runs (168 atoms): 414 to 1,059 s each on 16 vCPUs (AMD EPYC, Intel Xeon)."]}